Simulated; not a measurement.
{"formula": "Dy2O3", "space_group": "Ia-3", "property": "point defect", "of": {"defect": "interstitial Mg"}, "method": {"name": "r²SCAN supercell at one k-point, searched from several starting structures in PBEsol, corrected for its size, and set against HSE06's band edges, with the energies of the states that are stable or nearly so from a larger supercell of 160 atoms", "program": "VASP 6.6.1, with our DFT code for the band edges and the permittivity, and pydefect 0.10.1 for the correction", "known_error": "This sort of defect wasn't checked systematically, but donors' levels deeper than 0.1 eV were 0.4 eV from measured ones on average, and anion vacancies' 0.6 eV; formation energies were 0.5 eV off for Schottky and Frenkel pairs, nearly all in halides, and a like calculation of neutral oxygen vacancies was 0.8 eV off; those tests had no larger supercell."}, "notes": ["Aligned by the mean electrostatic potential, HSE06's valence-band top lies 0.71 eV below r²SCAN's, and its conduction-band bottom 0.25 eV above r²SCAN's, whose gap is 4.52 eV with the supercell's settings. The 4f electrons of Dy are held in the core, so any band edge, level or trapping that they would bring is left out. Unless it is said below, a deep level stays put while those edges move, so its depth changes by that edge's shift.", "The remaining notes are on the crystal's structure and ground state.", "Dy is calculated as trivalent, with its 4f electrons held in the core, so their moment and levels are left out. Its PAW file is pslibrary's, regenerated with an added f projector that was set by agreement with VASP.", "The gap in r²SCAN is usually too narrow, but the 4f levels that are left out, above all Pr's and Tb's, can really lie inside a wide gap, and make the real one narrower still."], "caution": "Some of these results are doubtful; see the notes after them.", "structure": {"cell": {"a": 10.598}, "sites": [["Dy", "8a", 0, 0, 0], ["Dy", "24d", 0.2825, 0, 0.25], ["O", "48e", 0.0986, 0.141, 0.6295]], "relaxed_in": "r²SCAN", "starting_structure": "a calculated one from the Materials Project"}, "values": {"host_band_gap_eV": 5.48, "stable_charges": null, "transition_levels": [{"charges": "+2/0", "above_valence_band_eV": null, "below_conduction_band_eV": null}], "formation_energy_with_fermi_level_at_valence_band_top_eV": {"+2": -5.65, "0": null}, "formation_energy_with_fermi_level_in_mid_gap_eV": -0.17, "growth_for_these_energies": {"favours_the_defect": "most", "chemical_potentials_from_elements_at_0_K_eV": {"Mg": 0.0}, "in_equilibrium_with": ["elemental Mg"]}}, "ground_state": {"method": "r²SCAN", "program": "our DFT code", "energy_above_hull_meV_per_atom": 0, "magnetic_order_without_4f_moments": "none"}, "notes_on_the_results": {"notes": ["Charges from +2 to −2 were calculated, in a supercell of 80 atoms whose images lie 10.6 Å apart. There, at one mean-value k-point, away from Γ, VASP relaxed 16 defect structures with PBEsol, and then, with r²SCAN, the best at each charge that the defect held. A relaxation stops, often at its first step in the second functional, once it is predicted to gain under 4 meV more in the first or 8 meV in the second, and that gain is counted. One that runs out of steps may have up to 50 meV left. The size correction (after Kumagai and Oba) uses a static permittivity of 12.8.", "With r²SCAN, VASP also relaxed the states that are stable or nearly so in a larger supercell, of 160 atoms whose images lie 15.0 Å apart, and corrected them likewise. That changed their energies by +0.01 eV at +2, +0.06 eV at 0, +0.08 eV at −1 and +0.11 eV at −2. The results include those changes, while the structures, the relaxation that follows a capture and any other state's energy are the first cell's. Counting from the valence-band top, the first cell alone gave (+2/−1) unsettled at 4.87 eV; (−1/−2) at 5.15 eV. Not all of that is settled.", "At a charge of +2, it has 6 O at 2.16 Å. At a charge of −1, with one unpaired electron, it has 6 O at 2.08 to 2.33 Å. At a charge of −2, with two unpaired electrons, it has 6 O at 2.11 to 2.25 Å.", "The following capture's numbers are only for information, and aren't settled, since the energy of one of its two charges isn't. At a charge of −1 the defect can capture a hole from the valence-band top, which frees 4.68 eV. The atoms then rearrange, by 30.4 amu^½ Å in mass-weighted distance, and give 1.03 eV to phonons, so the emission peaks at 3.65 eV. Of that relaxation, 0.25 eV is the correction for the cell's size, mostly for the ions' polarisation beyond it. The motion and its forces are only those within the cell. An atom moves by 1.5 Å or more, so that distance is too long if a like site lies nearer. By the forces that set off that motion, the phonons' mean energy is 29 meV, and so the Huang–Rhys factor is 36. That makes the band 0.41 eV wide at half its height in the cold, and 0.57 eV at 300 K. The two states' parabolas cross 3.2 eV up, which is the classical barrier to capture without light. Any error in HSE06's gap passes into these energies. This capture is at the level (0/−1), 4.68 eV above the valence-band top and 0.80 eV below the conduction-band bottom. That isn't among the levels above, since the state at a charge of 0 misses being stable by 0.22 eV where it comes nearest. In that state, it has 6 O at 2.07 to 2.18 Å.", "At a charge of −1 or −2 the defect has more electrons than its kind usually holds. The extra electrons may be trapped on the host's atoms beside it, and no run shows whether they would be lower if trapped far away.", "These further numbers aren't settled. A state at a charge of +1 isn't counted, since a carrier might trap itself more deeply. If it is counted, then by r²SCAN's own states, at +2, +1, 0, −1 and −2, (+2/−1) lies 0.59 eV below the conduction-band bottom, and the metastable (+2/+1) lies 0.19 eV below the conduction-band bottom. A carrier in a wide orbital is counted from its band edge there, and moves with it from r²SCAN to HSE06. The energy of an electron in a wide orbital depends on the cell. At its one k-point, the perfect crystal's lowest empty level lies 0.39 eV above the conduction-band bottom. At a charge of +1 the search for a trapped electron found one that is bound by 0.99 eV, but only 24% of it lies on its leading atom. The distortion that traps the electron costs 1.20 eV, so that its light would peak at 3.29 eV.", "The closed shell at a charge of 0 came out unstable beside a stable open one, from whose structure it wasn't started. So a lower form or spin of it may have been missed, and its energy and levels aren't settled. A charge more negative than 0 would be unusual for this defect, and isn't counted. A charge of +1 may be stable too, since there is only a bound on its energy. Whether a charge more negative than 0 is stable isn't known, since that turns on an energy that this method can't give.", "These numbers aren't settled, and are only for information. The charges that came out stable are +2, −1 and −2. With the Fermi level at the valence-band top, the formation energy came out at 4.36 eV at a charge of 0, 9.04 eV at −1 and 14.23 eV at −2. Counted from the valence-band top, the runs put the level (+2/−1) at 4.90 eV and the level (−1/−2) at 5.18 eV.", "With the Fermi level less than 2.83 eV above the valence-band top its energy is below zero, so it would form until it had pushed the Fermi level back.", "Each charge's spin was chosen at a k-point that splits degenerate levels, and in PBEsol unless another came close there, so a higher one may be the true one. Only its likeliest places were calculated, so a lower one may have been missed. Only the nearest neighbours are listed, so longer bonds may be left out. HSE06 often makes so wide a gap too narrow, by a few tenths of an eV or, in the widest, by over 2 eV, so levels may lie further from one edge or both than is given, and one just inside the true gap may be missed. The edges' error also passes into the formation energies of charged states, and of those with a shallow or localised carrier.", "No functional gave this defect settled charges or levels, so there are none to compare.", "Across a series of dopants between the atoms in this crystal, r²SCAN, HSE06 and DD-RSH-CAM mostly agree on the trend of the levels that all three give as values. Among 8 dopants, 32 pairs of those levels have the same charges and lie at least 5% of the gap apart in some functional, and all three put 27 of these pairs in the same order. That leaves out any level that one of them doesn't settle, on which they may agree less. On whether a dopant can turn positive, negative, both or neither anywhere in the gap, they agree for 7 of the 7 whose stable charges all three give.", "The remaining notes are on the crystal's structure and ground state.", "Only estimates put some other structures of this formula higher, so one may still be lower. They rest partly on a stored DFT result in VASP's r²SCAN+rVV10, shifted by a fit to the scale of our DFT code's r²SCAN, and partly on a structure that a learned potential relaxed, and DFT didn't."]}, "run_times": {"this_property": ["Our DFT code, r²SCAN single point (40 atoms, 3×3×3 k-mesh): 10 s on 4 vCPUs (AMD EPYC).", "Our DFT code, HSE06 single point with band energies (40 atoms, 2×2×2 k-mesh, bands at 2 k-points): 2.6 min on 16 vCPUs (AMD EPYC).", "Our DFT code, r²SCAN single point with band energies (40 atoms, 32 k-points, bands at 4 k-points): 18 s on 4 vCPUs (AMD EPYC).", "Our DFT code, r²SCAN DFPT Γ-point phonons, permittivity and Born charges with their ground state (40 atoms, 3×3×3 k-mesh): 9.3 min on 16 vCPUs (AMD EPYC).", "pydefect, finite-size charge corrections, 25 runs: 1 to 4 s each on 4 vCPUs (AMD EPYC), summing to 64 s.", "Its runs, timed or not, include those on the perfect crystal, and any on an element, but not those behind its hull of competing phases."]}}